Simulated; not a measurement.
{"formula": "La2U2O7", "space_group": "Fd-3m", "property": "effective masses", "method": {"name": "r²SCAN+U without spin–orbit coupling or phonons, as the bare bands' conductivity masses, averaged over each edge's carriers at 300 K", "program": "The DFT code and BoltzTraP2 26.3.1"}, "notes": ["The distance to the next band is the least at one k-point, among the states within 0.1 eV of the edge.", "The masses are averaged over magnetic domains.", "A density-of-states mass is that of one band with both spins which would hold as many carriers.", "The moments are held in their order, which a real crystal may have lost at 300 K. Another order, even of nearly the same energy, can halve or double a heavy mass.", "These masses can depend strongly on the U, and with the same U two codes differed by a quarter in one of our tests. Real carriers in such a crystal may hop as small polarons, which are left out.", "In reality an actinide's 5f bands are much changed by spin–orbit coupling and by correlation, which are left out, so the figures for any edge that is made of them are only a rough guide.", "The remaining notes are on the crystal's structure and ground state.", "The ground state's moments on uranium are the spins alone, without the orbital moments that spin–orbit coupling brings. The real moments on uranium, and their order, may be quite different, or they may vanish.", "In our tests on UO₂, CeO₂ and CeF₃, the gap in r²SCAN+U was about 1 to 3 eV too narrow (against the measured gaps in Chen and Kaltsoyannis, J. Phys. Chem. C 126, 11426, 2022; Lukens et al., Chemical Science, 2023; and Itoh et al., Journal of Luminescence, 2009).", "With spin–orbit coupling a gap in r²SCAN+U is usually too narrow, so it needn't be nearer the real one than the gap without.", "r²SCAN+U can choose the wrong magnetic order, or give one to a crystal that really has none."], "caution": "Some of these results are doubtful; see the notes after them.", "structure": {"origin_choice": 2, "cell": {"a": 11.218}, "sites": [["La", "16c", 0, 0, 0], ["U", "16d", 0.5, 0.5, 0.5], ["O", "8a", 0.125, 0.125, 0.125], ["O", "48f", 0.4051, 0.125, 0.125]], "relaxed_in": "r²SCAN+U (U = 1 eV on uranium)", "starting_structure": "a calculated one from the Alexandria database"}, "values": {"electron_mass_mₑ": 0.68, "electron_density_of_states_mass_mₑ": 0.4, "effective_density_of_conduction_states_at_300_K_per_cm3": 6.4e+18, "conduction_bottom_at": "Γ", "distance_to_the_next_conduction_band_of_its_spin_eV": 0.77, "distance_to_the_conduction_bottom_of_the_other_spin_eV": 0.48, "hole_mass_mₑ": 5.9, "hole_density_of_states_mass_mₑ": 3.1, "effective_density_of_valence_states_at_300_K_per_cm3": 1.3e+20, "valence_top_at": "Γ", "distance_to_the_next_valence_band_of_its_spin_eV": 0.06, "distance_to_the_valence_top_of_the_other_spin_eV": 2.87}, "ground_state": {"method": "r²SCAN+U", "program": "dft", "energy_above_hull_meV_per_atom": 10, "magnetic_order": "ferromagnetic"}, "notes_on_the_results": {"notes": ["Spin–orbit coupling, which is left out, takes much of r²SCAN+U's gap, so the real masses may be far from these, and even several times lighter.", "The gap of these bands, 0.28 eV, is well under HSE06's, 0.93, so their edges may be other states than the real ones, or have other shapes.", "The remaining notes are on the crystal's structure and ground state.", "The gap depends on the magnetic order: on the k-points of the final runs in r²SCAN+U, an order with opposed spins at +2.7 meV per U has a gap about 0.3 eV wider than the given order's.", "A distortion to a lower symmetry shifts atoms by up to 0.03 Å, which is averaged out in the structure that is given."], "on_the_method": {"known_error": "We have no test on magnets or on bands as narrow as its holes', whose masses depend strongly on the functional and the U, and whose real carriers often hop as small polarons."}}, "run_times": {"this_property": ["r²SCAN+U single point with band energies, 5 runs (22 atoms, 5×5×5 k-mesh, spin-polarised): from 76 s (bands at 22 k-points) to 13 min (bands at 320 k-points) on 16 vCPUs, summing to 31 min.", "BoltzTraP2, band interpolation and Boltzmann transport (22 atoms, 8 bands, 146 irreducible k-points): 4 s on 4 vCPUs (AMD EPYC).", "Together these used 8.3 vCPU-hours."]}}